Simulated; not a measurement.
{"formula": "Si3N4", "space_group": "P6_3/m", "property": "a dopant's or impurity's charge states, levels and formation energy", "of": {"defect": "S on N's site", "site": ["N", "2c", "1/3", "2/3", 0.25]}, "series": ["Guests on N's site in Si3N4 (P6_3/m)", "S on N's site in different crystals"], "results": {"r²SCAN": {"method": {"name": "r²SCAN supercell at one k-point, searched from several starting structures in PBEsol, corrected for its size, and set against HSE06's band edges, with the energies of the states that are stable or nearly so from a larger supercell of 168 atoms", "program": "VASP 6.6.1 for the supercells and the alignment of the band edges, and our DFT code for the host's permittivities, gap in HSE06 and competing phases, with our own scripts for the search, the relaxations and the size correction", "known_error": "As it's run here, 16 levels of single donors were 0.12 eV from measured ones on average, or 39% of their mean depth. It gave no value for 4 more, which may be the harder ones. The tests of the method as it's run here weren't blind: the calculation, and our rules for which values count, were refined after results on those cases had been seen, though nothing was fitted to them. With earlier builds and no larger supercell, a blind test missed our pass mark on 20 donors, whose depths were 0.15 eV from measured ones on average (75% of the mean depth). Formation energies were checked only for 8 interstitial 3d metals in Si, and were 0.43 eV (16%) from measured ones on average, and mostly too low.", "formation_energies": "They are VASP's, all lowered by 0.14 eV, which is our DFT code's difference from it on single points at a charge of +1, each with its own elements. That is because VASP's PAW files here are lighter."}, "values": {"host_band_gap_in_HSE06_eV": 5.77, "stable_charges": [1, -1], "transition_levels": [{"charges": "+1/-1", "above_valence_band_eV": 3.96, "below_conduction_band_eV": 1.81}], "formation_energy_with_fermi_level_at_valence_band_top_eV": {"+1": 0.17, "0": 4.31, "-1": 8.09}, "formation_energy_with_fermi_level_in_mid_gap_eV": 3.06, "growth_for_these_energies": {"favours_the_defect": "most", "chemical_potentials_from_elements_at_0_K_eV": {"S": -1.14, "N": -2.23}, "in_equilibrium_with": ["elemental Si", "solid SiS₂ from the Materials Project"]}, "capture_of_a_carrier": {"charge_before": -1, "captures": "hole", "zero_phonon_line_eV": 3.77, "relaxation_energy_eV": 1.1, "mean_phonon_energy_meV": 73, "huang_rhys_factor": 15.1, "classical_barrier_to_nonradiative_capture_eV": 1.62, "emission_peak_if_radiative_eV": 2.67, "emission_width_at_300_K_eV": 0.71}}, "bader_charges": {"method": "Bader's partition of r²SCAN's density in our DFT code, on VASP's structures and spins, in units of e. They are usually much smaller than formal charges.", "by_the_cell's_charge": {"+1": {"guest": -1.62, "atom_that_it_replaces": -2.41, "nearest_neighbours": [{"element": "Si", "count": 3, "mean_charge": 3.17, "in_the_perfect_crystal": 3.22}]}, "−1": {"guest": -1.52, "atom_that_it_replaces": -2.41, "nearest_neighbours": [{"element": "Si", "count": 2, "mean_charge": 3.15, "in_the_perfect_crystal": 3.22}]}}}, "second_code": {"method": "Our DFT code repeated the stable states in r²SCAN as single points on VASP's structures and spins, with its own PAW files and its own energies of the elements. It then searched each for a lower electronic state, with the spin free and the atoms held. The structures, the band edges, any change in a larger supercell and any hydrogen-like estimate are taken from the first calculation, so those aren't checked.", "levels_above_valence_band": {"(+1/−1)": {"VASP_eV": 3.96, "dft_eV": 3.97, "difference_as_percent_of_the_gap": 0.2}}, "formation_energy_from_the_elements_in_mid_gap": {"VASP_eV": 4.3, "dft_eV": 4.15, "difference_as_percent": -3.3}, "search_by_charge": {"+1": "It found no state more than 0.05 eV lower.", "−1": "It found no state more than 0.05 eV lower."}}, "g0w0": {"method": "Our DFT code ran G₀W₀ from r²SCAN, without spin–orbit coupling, on the host's own cell, with a k-mesh of 5×2×2, and on the defect's closed shells, with the supercell's 84 sites and one k-point. A closed shell's quasiparticle gives the level with the atoms held, and our own code corrects that for the cell's size, taking its charge as a point. VASP's energy of the relaxation that follows is added where an electron leaves, and subtracted where one arrives. A level that takes several electrons at once is the mean of its steps. These levels weren't converged in the cell's size or checked against measurements, and a d or f level can depend strongly on the functional from which G₀W₀ starts.", "host's_gap_eV": 6.63, "levels": {"(+1/−1)": {"r²SCAN's_level_as_percent_of_HSE06's_gap": 69, "G₀W₀'s_level_above_its_valence_band_eV": 4.32, "as_percent_of_its_gap": 65, "steps": [{"from_charge": 1, "to_charge": 0, "G₀W₀'s_level_with_the_atoms_held_eV": 6.22, "r²SCAN's_relaxation_energy_eV": 1.55, "change_in_a_larger_supercell_eV": 0.01}, {"from_charge": -1, "to_charge": 0, "G₀W₀'s_level_with_the_atoms_held_eV": 2.86, "r²SCAN's_relaxation_energy_eV": 1.1, "change_in_a_larger_supercell_eV": 0.01}]}}}}, "HSE06": {"method": {"name": "HSE06 supercell at one k-point, with the atoms relaxed from where r²SCAN left them after a search in PBEsol, and corrected for its size, with r²SCAN's changes of energy in a larger supercell of 168 atoms", "program": "Our DFT code, after the semilocal runs in VASP 6.6.1, with our own scripts for the search, the relaxations and the size correction", "known_error": "As it's run here, 19 levels of single donors were 0.10 eV from measured ones on average, or 32% of their mean depth. It gave no value for 1 more, which may be the harder ones. The tests of the method as it's run here weren't blind: the calculation, and our rules for which values count, were refined after results on those cases had been seen, though nothing was fitted to them. With an earlier build of VASP, no larger supercell and the atoms held, a blind test missed our pass mark on 20 donors, whose depths were 0.13 eV from measured ones on average (59% of the mean depth)."}, "values": {"host_band_gap_eV": 5.77, "stable_charges": [1, -1], "transition_levels": [{"charges": "+1/-1", "above_valence_band_eV": 3.9, "below_conduction_band_eV": 1.87}]}}, "DD-RSH-CAM": {"method": {"name": "DD-RSH-CAM supercell at one k-point, with the atoms relaxed from where r²SCAN left them after a search in PBEsol, and corrected for its size, with r²SCAN's changes of energy in a larger supercell of 168 atoms", "program": "Our DFT code, after the semilocal runs in VASP 6.6.1, with our own scripts for the search, the relaxations and the size correction", "known_error": "As it's run here, 20 levels of single donors were 0.15 eV from measured ones on average, or 50% of their mean depth, and mostly too deep. The tests of the method as it's run here weren't blind: the calculation, and our rules for which values count, were refined after results on those cases had been seen, though nothing was fitted to them. With an earlier build of VASP, no larger supercell and the atoms held, a blind test missed our pass mark on 17 donors, whose depths were 0.19 eV from measured ones on average (79% of the mean depth)."}, "values": {"host_band_gap_eV": 6.87, "stable_charges": [1, -1], "transition_levels": [{"charges": "+1/-1", "above_valence_band_eV": 4.65, "below_conduction_band_eV": 2.22}]}}}, "agreement": "The functionals r²SCAN, HSE06 and DD-RSH-CAM agree that this defect can turn positive (a donor level) or negative (an acceptor level), and that it is stable at a charge of +1 and −1. A level counts here however deep it is, and needn't dope the crystal. The one level that can be compared is (+1/−1): r²SCAN, HSE06 and DD-RSH-CAM put it 69%, 68% and 68% of the way up their gaps, and differ by 1% of the gap. These results aren't independent: the hybrids start from r²SCAN's structures and spins, or from each other's, and try no other charge, and r²SCAN takes HSE06's band edges.", "formation_energy_from_the_elements_in_mid_gap": {"about": "The guest comes from its element at 0 K, and any atom that it replaces returns to its own, so no compound limits their chemical potentials. The Fermi level is in the middle of HSE06's gap, and each method has its own lowest charge there. The elements have r²SCAN's structures and magnetic orders in each method, but for weak moments and moves worth under 0.05 eV, and any change that r²SCAN found in a larger supercell is added in each. Unless it's noted otherwise, the r²SCAN and rev-vdW-DF2 values are VASP's, shifted by our DFT code's difference from it on single points in r²SCAN. The HSE06 value comes from the same code and supercells as its levels, with no dispersion forces. The rev-vdW-DF2 value comes from single points in VASP on r²SCAN's structures and spins, at each charge within 0.5 eV of the lowest in r²SCAN. HSE06's and rev-vdW-DF2's formation energies haven't been checked against measurements.", "r²SCAN": {"program": "VASP, shifted towards our DFT code", "charge": 1, "energy_eV": 4.15}, "HSE06": {"program": "our DFT code", "charge": 1, "energy_eV": 4.03, "by_charge_with_fermi_level_at_valence_band_top_eV": {"+1": 1.15, "−1": 8.95}}, "rev-vdW-DF2": {"program": "VASP, shifted towards our DFT code", "charge": 1, "energy_eV": 4.23}, "agreement": {"on_the_sign": "they agree", "spread_eV": 0.2, "spread_as_percent_of_the_mean_size": 5}}, "explaining_quantities": {"about": "These are for the first supercell, and the charges that came out stable, except those whose energy is only an estimate. Each functional relaxes from the last one's structure, and stops once it's predicted to gain under 8 meV more (16 in r²SCAN, after its first step), so distances may be a few hundredths of an Å off its own minimum, or still the last one's. One k-point can split bonds that should be equal, by as much as 6% for a soft centre in a narrow gap, and so a splitting of that size doesn't show a real distortion. A guest's move off its site may be false too. Orbitals are Kohn–Sham ones at the supercell's one k-point, which misses the band edges, and count from that functional's own valence-band top with no correction for the cell's charge, so they aren't transition levels. The nearest atoms needn't all be bonded.", "host_band_edges_on_r²SCAN's_structure_with_the_mean_potentials_aligned": {"r²SCAN": {"valence_band_top_eV": 0.0, "conduction_band_bottom_eV": 4.98}, "HSE06": {"valence_band_top_eV": -0.69, "conduction_band_bottom_eV": 5.08}}, "host_static_permittivity_in_r²SCAN_principal_values": [7.8, 7.8, 7.8], "r²SCAN": {"moments_and_shares": "within VASP's atomic spheres", "nearest_atoms_of_the_replaced_atom_Å": {"Si": [1.73, 1.73, 1.73]}, "by_charge": {"+1": {"no_atom_moved_in_this_functional": true, "nearest_atoms_Å": {"Si": [2.1, 2.1, 2.1]}, "guest_off_its_site_Å": 0.01, "largest_move_of_a_host_atom_Å": 0.37, "the_cell's_moment_μB": 0, "highest_filled_orbital": {"eV": -0.11, "percent_on_the_guest": 30}, "lowest_empty_orbital": {"eV": 5.03, "percent_on_the_guest": 1}}, "-1": {"nearest_atoms_Å": {"Si": [2.03, 2.04], "N": [2.74]}, "guest_off_its_site_Å": 0.2, "largest_move_of_a_host_atom_Å": 1.59, "the_cell's_moment_μB": 0, "highest_filled_orbital": {"eV": 2.26, "percent_on_the_guest": 0}, "lowest_empty_orbital": {"eV": 5.24, "percent_on_the_guest": 0}}}}, "HSE06": {"moments_and_shares": "Hirshfeld's and Voronoi's, in our DFT code", "nearest_atoms_of_the_replaced_atom_Å": {"Si": [1.73, 1.73, 1.73]}, "by_charge": {"+1": {"nearest_atoms_Å": {"Si": [2.1, 2.1, 2.1]}, "guest_off_its_site_Å": 0.01, "largest_move_of_a_host_atom_Å": 0.37, "the_cell's_moment_μB": 0, "highest_filled_orbital": {"eV": -0.06, "percent_on_the_guest": 31}, "lowest_empty_orbital": {"eV": 5.87, "percent_on_the_guest": 2}}, "-1": {"nearest_atoms_Å": {"Si": [2.04, 2.05], "N": [2.71]}, "guest_off_its_site_Å": 0.24, "largest_move_of_a_host_atom_Å": 1.61, "the_cell's_moment_μB": 0, "highest_filled_orbital": {"eV": 2.37, "percent_on_the_guest": 0}, "lowest_empty_orbital": {"eV": 6.04, "percent_on_the_guest": 1}}}}, "DD-RSH-CAM": {"moments_and_shares": "Hirshfeld's and Voronoi's, in our DFT code", "nearest_atoms_of_the_replaced_atom_Å": {"Si": [1.73, 1.73, 1.73]}, "by_charge": {"+1": {"nearest_atoms_Å": {"Si": [2.11, 2.11, 2.11]}, "guest_off_its_site_Å": 0.01, "largest_move_of_a_host_atom_Å": 0.38, "the_cell's_moment_μB": 0, "highest_filled_orbital": {"eV": 0.02, "percent_on_the_guest": 34}, "lowest_empty_orbital": {"eV": 6.97, "percent_on_the_guest": 2}}, "-1": {"nearest_atoms_Å": {"Si": [2.04, 2.06], "N": [2.73]}, "guest_off_its_site_Å": 0.22, "largest_move_of_a_host_atom_Å": 1.58, "the_cell's_moment_μB": 0, "highest_filled_orbital": {"eV": 2.65, "percent_on_the_guest": 0}, "lowest_empty_orbital": {"eV": 7.15, "percent_on_the_guest": 2}}}}}, "structure": {"host": {"relaxed_in": "r²SCAN", "relaxed_by": "our DFT code", "cell": {"a": 7.606, "c": 2.906}, "sites": [["Si", "6h", 0.1754, 0.406, 0.25], ["N", "2c", "1/3", "2/3", 0.25], ["N", "6h", 0.3303, 0.2991, 0.25]], "starting_structure": "a measured one from the Crystallography Open Database"}, "defect_in_r²SCAN": {"supercell_vectors_Å": [[3.803, -6.587, 5.812], [-7.606, 0.0, 5.812], [-3.803, -6.587, -5.812]], "the_16_nearest_atoms_from_the_guest_by_charge_Å": {"+1": [["Si", -0.23, -2.08, -0.01], ["Si", 1.92, 0.85, -0.01], ["Si", -1.69, 1.24, -0.01], ["N", 0.0, 0.0, -2.87], ["N", 0.0, 0.0, 2.89], ["N", 1.48, 2.48, -0.01], ["N", 1.41, -2.53, -0.01], ["N", -2.89, 0.04, -0.01], ["N", -1.02, -2.34, 1.47], ["N", 2.54, 0.29, 1.47], ["N", -1.52, 2.06, 1.47], ["N", -1.03, -2.34, -1.49], ["N", 2.54, 0.29, -1.49], ["N", -1.52, 2.06, -1.49], ["Si", -0.22, -1.72, 2.89], ["Si", 1.6, 0.67, 2.89]], "-1": [["Si", -1.51, 1.35, -0.01], ["Si", 1.79, 0.96, 0.0], ["N", 1.53, -2.27, -0.01], ["N", -0.94, -2.28, 1.46], ["N", -0.95, -2.29, -1.48], ["N", -2.87, 0.29, -0.02], ["N", 0.03, 0.16, -2.89], ["N", 0.03, 0.16, 2.9], ["N", 2.56, 0.49, 1.47], ["N", 2.56, 0.48, -1.48], ["N", -1.45, 2.23, 1.47], ["N", -1.43, 2.23, -1.49], ["N", 1.5, 2.65, -0.01], ["Si", -0.09, -3.11, -0.01], ["Si", -0.16, -1.58, 2.81], ["Si", -0.17, -1.58, -2.82]]}}}, "notes": {"on all the methods": ["Charges from +1 to −1 were calculated, in a supercell of 84 atoms whose images lie 9.6 Å apart. There, at one mean-value k-point, away from Γ, VASP relaxed 73 defect structures with PBEsol, and then, with r²SCAN, the best at each charge that the defect held. A relaxation stops, often at its first step in the second functional, once it is predicted to gain under 4 meV more in the first or 8 meV in the second (16 after its first step), and that gain is counted. One that runs out of steps may have up to 50 meV left. The size correction (after Kumagai and Oba) uses a static permittivity of 7.7 to 7.8 by axis. Of the structures in PBEsol, 28 began from random distortions on the reported site, at charges of +1, 0 and −1. Where PBEsol left other forms near the best there, the lowest few were relaxed in r²SCAN too. Last, three in PBEsol began from the best structure of a nearby charge. That stage found no clearly lower state that is counted. Each of two sites of N had its own search through the charges. The numbers here are for the site N1, on which the defect costs least in r²SCAN, to within 0.05 eV, at a charge of −1.", "The levels on the other site are only for information, and are from r²SCAN's energies in the first supercell, counted from HSE06's valence-band top. On N2 it costs 0.26 eV more in mid-gap, and has (+1/−1) at 4.23 eV; (−1/−2) at 4.31 eV; (−2/−3) at 4.61 eV; (−3/−4) at 5.66 eV.", "Only the nearest neighbours are listed, so longer bonds may be left out.", "An element's sites are numbered in the order in which the structure lists them.", "Every value leaves out spin–orbit coupling, which in r²SCAN hardly changes the host's gap.", "The host was relaxed with its symmetry kept. On a coarser k-mesh that both codes took, VASP's gap with the supercell's PAW files differs from our DFT code's in HSE06 by −0.003 eV (−0.1%), and in DD-RSH-CAM by +0.005 eV (+0.1%).", "DD-RSH-CAM's share of exact exchange comes from the electronic permittivity in r²SCAN, and wasn't made self-consistent. Fitted to the screening in the random-phase approximation on r²SCAN's bands, its inverse range is 1.46 Å⁻¹.", "The search can still miss a lower structure. In 91 settled defects of a random sample, twelve further random starting structures at each charge that they held lowered the least energy at some Fermi level by over 0.1 eV in 11, in r²SCAN's first supercell. The median of those falls was 0.4 eV (17% of the gap), and the largest 1.9 eV. Counting unstable charges too, 27 of 424 states fell by over 0.1 eV. This record's values include no such further random structures.", "To scale any error here, 0.1 eV is 1.7% of this crystal's gap in HSE06. The tests and other runs of ours that the methods' notes cite mostly used earlier builds of the programs."], "on r²SCAN": ["Aligned by the mean electrostatic potential, HSE06's valence-band top lies 0.69 eV below r²SCAN's, and its conduction-band bottom 0.10 eV above r²SCAN's, whose gap is 4.98 eV with the supercell's settings. Unless it is said below, a deep level stays put while those edges move, so its depth changes by that edge's shift.", "With r²SCAN, VASP also relaxed the states that are stable or nearly so in a larger supercell, of 168 atoms whose images lie 13.2 Å apart, and corrected them likewise. That changed their energies by +0.02 eV at +1, +0.03 eV at 0 and +0.04 eV at −1. The results include those changes, while the structures and the relaxation that follows a capture are the first cell's. Any other charge takes the change of the nearest one that was repeated. Counting from the valence-band top, the first cell alone gave (+1/−1) at 3.95 eV.", "The level (+1/−1) takes more than one electron at once (negative U), and there the charge 0 lies 0.18 eV higher.", "At a charge of +1, it has 3 Si at 2.10 Å, where N had 3 Si at 1.73 Å. At a charge of −1, it has 2 Si at 2.03 Å, where N had 3 Si at 1.73 Å (of which 1 Si is now 3.11 Å away), and one Si atom has moved 1.6 Å away from the defect's site.", "At a charge of −1 the defect can capture a hole from the valence-band top, which frees 3.77 eV. The atoms then move, by 2.0 amu^½ Å in mass-weighted distance, and give 1.10 eV to phonons, so the emission peaks at 2.67 eV. Of that relaxation, 0.19 eV is the correction for the cell's size, mostly for the ions' polarisation beyond it. The motion and its forces are only those within the cell. By the forces that set off that motion, the phonons' mean energy is 73 meV, and so the Huang–Rhys factor is 15. That makes the band 0.67 eV wide at half its height in the cold, and 0.71 eV at 300 K. The two states' parabolas cross 1.6 eV up, which is the classical barrier to capture without light. Any error in HSE06's gap passes into these energies. This capture is at the level (0/−1), 3.77 eV above the valence-band top and 1.99 eV below the conduction-band bottom. That isn't among the levels above, since the state at a charge of 0 misses being stable by 0.18 eV where it comes nearest. In that state, with one unpaired electron and 54% of the atoms' spin on one Si, it has 2 Si at 2.03 Å, where N had 3 Si at 1.73 Å (of which 1 Si is now 2.81 Å away), and one Si atom has moved 1.2 Å away from the defect's site. Stiff modes rule the phonons' mean energy, so the Huang–Rhys factor is a lower bound. The hole is taken from its band's edge, though by this method it first traps itself in this crystal, by 0.16 eV, which would lower the zero-phonon line by as much. In our tests of an earlier version of this method in GaN, emission peaks were 0.15 to 0.9 eV too low, or 4 to 26% of its gap.", "N₂ is taken as no richer than at 1000 K and 1 bar, and all else is at 0 K.", "The supercell's shape and volume were held, and the strain around this S reaches its images, so the formation energies may be too high or too low.", "HSE06 often makes so wide a gap too narrow, by a few tenths of an eV or, in the widest, by over 2 eV, so levels may lie further from one edge or both than is given, and one just inside the true gap may be missed. The edges' error also passes into the formation energies of charged states, and of those with a shallow or localised carrier.", "The chemical potentials rest on energies at 0 K in r²SCAN, by our DFT code, of the elements, the host and any competing phases, each relaxed within its symmetry and searched for lower magnetic states in small cells. Those phases were picked from lists of known and predicted crystals by earlier calculations and learned potentials' estimates, so one may have been missed. Unmeasured cells that seem to be only the host with a little of the guest weren't counted."], "on HSE06": ["Our DFT code then relaxed the perfect cell and three of the defect's structures in HSE06, on the same lattice. The perfect cell's atoms hardly moved. The valence-band top and the gap of 5.77 eV are HSE06's by our DFT code for the crystal's own cell, whose atoms were relaxed likewise, but on a k-mesh and with its symmetry kept. That hardly changed the gap.", "At each structure's end our DFT code searched for a lower electronic state, with the net spin free. The atoms were held in that search, so it can miss a state that is lower only once they have moved. For the states that count it found none more than 0.03 eV lower.", "With r²SCAN, VASP also relaxed the states that are stable or nearly so in a larger supercell, of 168 atoms whose images lie 13.2 Å apart, and corrected them likewise. That changed their energies by +0.02 eV at +1, +0.03 eV at 0 and +0.04 eV at −1. HSE06 wasn't run in that cell, and its energies at those charges are given the same changes. Any other charge takes the change of the nearest one that was repeated.", "As the Fermi level rises through the gap, the defect's charge goes from +1 to −1. (+1/−1) lies 3.90 eV above the valence-band top and 1.87 eV below the conduction-band bottom. It takes more than one electron at once (negative U), and there the charge 0 lies 0.27 eV higher.", "Counting from the valence-band top, the study from r²SCAN's energies, in the same gap, has (+1/−1) at 3.96 eV.", "At a charge of +1, it has 3 Si at 2.10 Å, where N had 3 Si at 1.73 Å. At a charge of −1, it has 2 Si at 2.05 Å, where N had 3 Si at 1.73 Å (of which 1 Si is now 3.09 Å away), and one Si atom has moved 1.6 Å away from the defect's site.", "The defect's own relaxation in HSE06 gained 0.01 eV at +1, 0.02 eV at 0 and 0.02 eV at −1.", "The following capture's numbers are only for information, and aren't settled, since one of its two states isn't counted as stable. At a charge of −1 the defect can capture a hole from the valence-band top, which frees 3.63 eV. The atoms then move, by 2.1 amu^½ Å in mass-weighted distance, and give 1.21 eV to phonons, so the emission peaks at 2.42 eV. Of that relaxation, 0.19 eV is the correction for the cell's size, mostly for the ions' polarisation beyond it. The motion and its forces are only those within the cell. By the forces that set off that motion, the phonons' mean energy is 73 meV, and so the Huang–Rhys factor is 17. That makes the band 0.70 eV wide at half its height in the cold, and 0.74 eV at 300 K. The two states' parabolas cross 1.2 eV up, which is the classical barrier to capture without light. Any error in HSE06's gap passes into these energies. This capture is at the level (0/−1), 3.63 eV above the valence-band top and 2.13 eV below the conduction-band bottom. That isn't among the levels above, since the state at a charge of 0 misses being stable by 0.27 eV where it comes nearest. In that state, with one unpaired electron and 52% of the atoms' spin on one Si, it has 2 Si at 2.05 Å, where N had 3 Si at 1.73 Å (of which 1 Si is now 2.76 Å away), and one Si atom has moved 1.2 Å away from the defect's site.", "HSE06 often makes so wide a gap too narrow, by a few tenths of an eV or, in the widest, by over 2 eV, so levels may lie further from one edge or both than is given, and one just inside the true gap may be missed."], "on DD-RSH-CAM": ["Our DFT code then relaxed the perfect cell and three of the defect's structures in DD-RSH-CAM, on the same lattice. The perfect cell's atoms moved by up to 0.01 Å, which gained 0.00 eV, and the defect's structures were given the same moves beforehand. The valence-band top and the gap of 6.87 eV are DD-RSH-CAM's by our DFT code for the crystal's own cell, whose atoms were relaxed likewise, but on a k-mesh and with its symmetry kept. That hardly changed the gap. DD-RSH-CAM's share of exact exchange falls from 100% at short range to 25% at long range, which is the inverse of the crystal's electronic permittivity, and is half way between at 0.3 Å.", "At each structure's end our DFT code searched for a lower electronic state, with the net spin free. The atoms were held in that search, so it can miss a state that is lower only once they have moved. For the states that count it found none more than 0.03 eV lower.", "With r²SCAN, VASP also relaxed the states that are stable or nearly so in a larger supercell, of 168 atoms whose images lie 13.2 Å apart, and corrected them likewise. That changed their energies by +0.02 eV at +1, +0.03 eV at 0 and +0.04 eV at −1. DD-RSH-CAM wasn't run in that cell, and its energies at those charges are given the same changes. Any other charge takes the change of the nearest one that was repeated.", "As the Fermi level rises through the gap, the defect's charge goes from +1 to −1. (+1/−1) lies 4.65 eV above the valence-band top and 2.22 eV below the conduction-band bottom. It takes more than one electron at once (negative U), and there the charge 0 lies 0.25 eV higher.", "Counting from the valence-band top, the study from r²SCAN's energies, in HSE06's gap of 5.8 eV, has (+1/−1) at 3.96 eV. That puts (+1/−1) 1.81 eV below HSE06's conduction-band bottom.", "At a charge of +1, it has 3 Si at 2.11 Å, where N had 3 Si at 1.73 Å. At a charge of −1, it has 2 Si at 2.05 Å, where N had 3 Si at 1.73 Å (of which 1 Si is now 3.09 Å away), and one Si atom has moved 1.6 Å away from the defect's site.", "The defect's own relaxation in DD-RSH-CAM gained 0.01 eV at +1, 0.03 eV at 0 and 0.02 eV at −1.", "The following capture's numbers are only for information, and aren't settled, since one of its two states isn't counted as stable. At a charge of −1 the defect can capture a hole from the valence-band top, which frees 4.40 eV. The atoms then move, by 2.1 amu^½ Å in mass-weighted distance, and give 1.25 eV to phonons, so the emission peaks at 3.15 eV. Of that relaxation, 0.19 eV is the correction for the cell's size, mostly for the ions' polarisation beyond it. The motion and its forces are only those within the cell. By the forces that set off that motion, the phonons' mean energy is 74 meV, and so the Huang–Rhys factor is 17. That makes the band 0.72 eV wide at half its height in the cold, and 0.76 eV at 300 K. The two states' parabolas cross 2.0 eV up, which is the classical barrier to capture without light. Any error in DD-RSH-CAM's gap passes into these energies. This capture is at the level (0/−1), 4.40 eV above the valence-band top and 2.47 eV below the conduction-band bottom. That isn't among the levels above, since the state at a charge of 0 misses being stable by 0.25 eV where it comes nearest. In that state, with one unpaired electron and 52% of the atoms' spin on one Si, it has 2 Si at 2.06 Å, where N had 3 Si at 1.73 Å (of which 1 Si is now 2.75 Å away), and one Si atom has moved 1.2 Å away from the defect's site."]}, "run_times": ["HSE06 single point, with a search for lower states, in our DFT code (84 atoms): 217 s on 8 vCPUs (AMD EPYC).", "HSE06 relaxation, with a search for lower states, in our DFT code, 2 runs (84 atoms): 79 to 292 s each on 8 vCPUs (AMD EPYC, Intel Xeon).", "HSE06 band edges of the host in our DFT code (14 atoms): 9 s on 16 vCPUs (AMD EPYC).", "HSE06 relaxation of the host's own cell in our DFT code (14 atoms): 15 s on 8 vCPUs (AMD EPYC).", "HSE06 band edges of the host in our DFT code (14 atoms): 36 s on 8 vCPUs (Intel Xeon).", "HSE06 relaxation, with a search for lower states, in our DFT code, 3 runs (84 atoms): 12 to 15 s each on one H200.", "DD-RSH-CAM single point, with a search for lower states, in our DFT code (84 atoms): 264 s on 8 vCPUs (AMD EPYC).", "DD-RSH-CAM relaxation, with a search for lower states, in our DFT code, 2 runs (84 atoms): 142 to 300 s each on 8 vCPUs (AMD EPYC).", "DD-RSH-CAM band edges of the host in our DFT code (14 atoms): 12 s on 16 vCPUs (AMD EPYC).", "DD-RSH-CAM relaxation of the host's own cell in our DFT code (14 atoms): 55 s on 8 vCPUs (Intel Xeon).", "DD-RSH-CAM band edges of the host in our DFT code (14 atoms): 49 s on 8 vCPUs (Intel Xeon).", "DD-RSH-CAM relaxation, with a search for lower states, in our DFT code, 2 runs (84 atoms): 23 to 37 s each on one H200.", "DD-RSH-CAM relaxation, with a search for lower states, in our DFT code (84 atoms): 32 s on one H100.", "HSE06 single point, with a search for lower states, in our DFT code (84 atoms): 26 s on one H200.", "DD-RSH-CAM single point, with a search for lower states, in our DFT code (84 atoms): 16 s on one H200.", "HSE06 single point of a reference in our DFT code, 2 runs (2 to 32 atoms): 8 to 83 s each on 8 vCPUs (AMD EPYC).", "r²SCAN single point, with a search for lower states, in our DFT code, 3 runs (84 atoms): 31 to 87 s each on 8 vCPUs (AMD EPYC, Intel Xeon).", "r²SCAN single point of a reference in our DFT code, 2 runs (2 to 32 atoms): 3 to 6 s each on 8 vCPUs (AMD EPYC).", "G₀W₀ of the host in our DFT code (14 atoms): 8 s on 16 vCPUs (AMD EPYC).", "G₀W₀ of a doped supercell in our DFT code, 2 runs (84 atoms): 46 s each on 16 vCPUs (AMD EPYC)."]}